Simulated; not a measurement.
{"what": "Modifying a surface, as before an etch: added Cl, on bare Pd(110)", "coverage": "6 Cl atoms in the cell, which is 7.0 per nm², or 3/4 for each (1×1) cell of the unreconstructed face", "series": "The coverage changes, through 1, 2, 4, 6, 8, 12 and 16 in the cell.", "method": "Plane-wave PAW DFT in our DFT code, with a smooth cutoff centred on 570 eV, a shifted 3×4 mesh, a dipole correction, and Gaussian smearing of 0.2 eV, extrapolated to zero. Slabs and gases were relaxed in r²SCAN+rVV10. RPBE and rev-vdW-DF2 are single points on the r²SCAN+rVV10 structures and lattice, and of those only rev-vdW-DF2 has dispersion. The cell keeps the untreated lattice, so a modified layer can be strained. Energies have no zero-point, thermal or spin–orbit terms, and none is a barrier. Each slab's energy had a search for lower electronic states, spin-polarised ones included. Each gas is the lowest of a few shapes, in each functional's own lowest spin, which needn't be the measured ground state.", "starting_surface": "Pd₆₄, over 85.6 Å². The slab was cut from the bulk crystal, with 8 atomic layers. The lowest 3 are held at the bulk's places.", "search": "Basin hopping with short anneals, on the learned potentials PET-MAD-XS and PET-MAD-S (1.6), which have no spin, tried 8,039 structures, with the added atoms on the surface, in its bonds and beneath it. The surface's own atoms could move, but none was added or lost. A structure didn't count if a molecule had come off, if two like added atoms had bonded, if one lay among the held atoms, or if it stood over 6 Å above the starting top. DFT calculated 16 of them and relaxed 2, with PET-MAD-S choosing the optimiser's steps. The lowest in this cell needn't be the real surface's form, nor one that it can reach.", "known_errors": "This kind's check against measurements passed for structures, and missed for energies and levels. In r²SCAN+rVV10, 25 bond lengths of adatoms on metals, Si and Ge were off by a mean 1.3% (0.03 Å), and the commonest site was right in all 30 layers, though for I on Ni(100) the lowest structure was a rebuilt one, and not the measured overlayer. It overbound H, O, Cl and I on metals by a mean 12% of the bond to the free atom (0.41 eV in 14 cases, against a mark of 8%), and by 28% in the four with a halogen. On those 14, rev-vdW-DF2 erred by 12% and RPBE by 5%. They take the lowest calculated coverage, which can be below the measured one. In r²SCAN+rVV10, eight changes of a work function, ionisation energy or electron affinity were off by a mean 38% (0.51 eV, against a mark of 25%), and 11 of 12 measured signs were right. The largest error was 87% (2.6 eV), for O on diamond, where the search found a rebuilt layer that the real surface needn't have. Against nine measured enthalpies of reactions among main-group gases, the bare electronic energies were off by a mean 2% (0.16 eV) in r²SCAN+rVV10, 8% in RPBE, 5% in rev-vdW-DF2 and 2% in HSE06. Against four of tungsten's fluorides, which also lack spin–orbit coupling, r²SCAN+rVV10 overbound by a mean 7% (0.9 eV). Removal energies haven't been checked against measurements, and aren't etch rates. They can jump by several eV between coverages, with how well the hole heals. Of about 1,600 whose remaining atoms another calculation also reached, a fifth were over 10% lower with the rest in its lowest known form. RPBE's removal energies can be far below the others'. In one test each on Si, TiN and HfO₂, relaxing the slabs in RPBE at its own volume raised them by 1, 5 and 19% (up to 0.65 eV), which closed under a fifth of that difference. A second search, twice as hard and from another seed, ended over 0.05 eV a cell above or below the first in 3 of 78 plain overlayers, and in 33 of 76 rebuilt layers. Those 33 differed by a median 3% of the mean reaction energy (0.04 eV), and four by over 10%. On the same structures and one k-point, VASP differed from our DFT code by a mean 0.7% in both 173 reaction energies (0.01 eV) and 100 removal energies (0.03 eV).", "doubts": ["Some of these results are doubtful; see the notes after them."], "lowest_structure_in_r²SCAN+rVV10": "The added atoms lie on the surface, and break none of its back bonds.", "reaction_energies_eV (negative is downhill)": [{"reaction": "1/2 Cl₂(g) → Cl(surface)", "mean_from_the_starting_surface": {"r²SCAN+rVV10": -2.0, "RPBE": -1.21, "rev-vdW-DF2": -1.77}, "methods_on_its_sign": "they agree", "mean_from_4_to_6_in_the_cell": {"r²SCAN+rVV10": -1.73, "RPBE": -0.75, "rev-vdW-DF2": -1.46}}, {"reaction": "Cl(g) → Cl(surface)", "mean_from_the_starting_surface": {"r²SCAN+rVV10": -3.31, "RPBE": -2.51, "rev-vdW-DF2": -3.18}, "methods_on_its_sign": "they agree"}, {"reaction": "HCl(g) → Cl(surface) + 1/2 H₂(g)", "mean_from_the_starting_surface": {"r²SCAN+rVV10": -1.04, "RPBE": -0.31, "rev-vdW-DF2": -0.9}, "methods_on_its_sign": "they agree"}], "taking_off_an_atom": {"about": "The energy to take one atom of the surface into the gas, alone or with ligands from within 5 Å. PET-MAD-S ranked up to 12 unlike atoms that have enough within that reach, mostly with only their own and the nearest others, and DFT relaxed what the easiest of those left behind. That had no further search, so each value is an upper bound on its reaction's energy in this cell. A lone atom was taken from a modified site. Bonds and moves are net changes, since a like atom can drop into the hole. Only these products were tried.", "from_this_surface": [{"leaves_as": "Pd(g)", "its_unpaired_electrons_in_r²SCAN+rVV10": 0, "energy_eV": {"r²SCAN+rVV10": 4.67, "RPBE": 3.1, "rev-vdW-DF2": 4.22}, "methods_on_the_sign": "they agree", "bonds_cut": {"Pd–Pd": 7, "Pd–Cl": 2}, "net_bonds_gained_by_the_rest": {"Pd–Cl": 2}, "atoms_tried": 2, "largest_move_of_the_rest_Å": 0.87, "doubts": ["Some of these results are doubtful; see the notes after them."], "notes_on_the_results": {"doubts": ["It's magnetic in r²SCAN+rVV10 (27.0 μB over all atoms) but hardly or not at all in RPBE, so that may be r²SCAN's known excess of magnetism.", "In r²SCAN+rVV10 the program warned of: unconfirmed state.", "In RPBE the program warned of: unconfirmed state.", "In rev-vdW-DF2 the program warned of: unconfirmed state."]}}, {"leaves_as": "PdCl₂(g)", "its_unpaired_electrons_in_r²SCAN+rVV10": 2, "energy_eV": {"r²SCAN+rVV10": 4.71, "RPBE": 2.08, "rev-vdW-DF2": 4.22}, "methods_on_the_sign": "they agree", "bonds_cut": {"Pd–Pd": 7, "Pd–Cl": 5}, "net_bonds_gained_by_the_rest": {"Pd–Cl": -1}, "its_ligands": "It had 2 of its 2 ligands already.", "atoms_tried": 5, "largest_move_of_the_rest_Å": 1.57, "doubts": ["Some of these results are doubtful; see the notes after them."], "notes_on_the_results": {"doubts": ["It's magnetic in r²SCAN+rVV10 (26.3 μB over all atoms) but hardly or not at all in RPBE, so that may be r²SCAN's known excess of magnetism.", "In r²SCAN+rVV10 the program warned of: unconfirmed state.", "In RPBE the program warned of: unconfirmed state.", "In rev-vdW-DF2 the program warned of: unconfirmed state."]}}], "from_the_starting_surface": [{"leaves_as": "Pd(g)", "its_unpaired_electrons_in_r²SCAN+rVV10": 0, "energy_eV": {"r²SCAN+rVV10": 4.77, "RPBE": 3.22, "rev-vdW-DF2": 4.26}, "methods_on_the_sign": "they agree", "bonds_cut": {"Pd–Pd": 7}, "atoms_tried": 3, "largest_move_of_the_rest_Å": 0.07, "doubts": ["Some of these results are doubtful; see the notes after them."], "notes_on_the_results": {"doubts": ["It's magnetic in r²SCAN+rVV10 (25.8 μB over all atoms) but hardly or not at all in RPBE, so that may be r²SCAN's known excess of magnetism.", "In r²SCAN+rVV10 the program warned of: unconfirmed state.", "In RPBE the program warned of: unconfirmed state.", "In rev-vdW-DF2 the program warned of: unconfirmed state."]}}]}, "the_modified_layer": {"about": "All in r²SCAN+rVV10, as means over each group. For the surface's own atoms, two numbers are the values before and after the modification. Bonds are judged by distance. A back bond joins two of the starting surface's atoms, other than H and terminal groups, and counts as broken once it's 25% longer or another atom has gone into it. ICOHP (more negative for a stronger covalent bond, and not a bond energy) and the bond order ICOBI come from our DFT code's own, still provisional projection, and compare only between bonds of the same elements. Bader's charges are left out where their basins are in doubt. Löwdin's depend on the projection, and show only trends.", "added_atoms": [{"atoms": "4 Cl, bonded to 2 Pd", "height_over_those_Å": 1.48, "Bader_charge_e": -0.41, "Löwdin_charge_e": -0.31, "Cl–Pd": {"length_Å": 2.4, "ICOHP_eV": -1.94, "ICOBI": 0.29}}, {"atoms": "2 Cl, bonded to 5 Pd", "height_over_those_Å": 1.38, "Bader_charge_e": -0.42, "Löwdin_charge_e": -0.3, "Cl–Pd": {"length_Å": 2.657, "range_Å": [2.44, 2.72], "ICOHP_eV": -0.94, "ICOBI": 0.14}}], "lowest_and_highest_added_atom_over_the_starting_top_Å": [1.22, 1.6], "mean_distance_to_the_nearest_like_added_atom_Å": {"Cl": 3.62}, "the_surface's_atoms": [{"atoms": "2 Pd, bonded to 1 Cl of the added atoms", "rise_Å": 0.04, "Bader_charge_e": [0.0, 0.07], "change_of_Löwdin_charge_e": 0.08, "size_of_the_Hirshfeld_moment_μB": [0.41, 0.31], "back_bonds_an_atom": {"before": 11.0, "kept": 11.0}, "kept_back_bonds": {"to": "Pd", "length_Å": [2.742, 2.787], "ICOHP_eV": [-0.89, -0.81], "ICOBI": [0.158, 0.141]}}, {"atoms": "8 Pd, bonded to 2 Cl of the added atoms", "rise_Å": 0.12, "Bader_charge_e": [-0.02, 0.24], "change_of_Löwdin_charge_e": 0.22, "size_of_the_Hirshfeld_moment_μB": [0.42, 0.4], "back_bonds_an_atom": {"before": 7.0, "kept": 7.0}, "kept_back_bonds": {"to": "Pd", "length_Å": [2.707, 2.766], "ICOHP_eV": [-0.99, -0.82], "ICOBI": [0.198, 0.154]}}], "broken_back_bonds_in_the_cell": 0, "the_cell's_net_and_summed_absolute_moments_μB": {"before": [26.63, 26.7], "after": [27.35, 27.4]}}, "levels_eV": {"work_function_before_and_after": {"r²SCAN+rVV10": [4.75, 6.05], "RPBE": [4.56, 5.68], "rev-vdW-DF2": [5.04, 5.99]}, "its_change": {"r²SCAN+rVV10": 1.3, "RPBE": 1.12, "rev-vdW-DF2": 0.95}}, "other_structures": {"others_that_r²SCAN+rVV10_relaxed_to_within_0.01_to_0.2_eV_a_cell": 0}, "structure": {"about": "Relaxed in r²SCAN+rVV10, in Cartesian Å, and without its 38 deepest atoms.", "cell": [[11.004, 0.0, 0.0], [0.0, 7.781, 0.0], [0.0, 0.0, 29.0]], "added": ["Cl 0.39 1.94 13.15", "Cl 2.34 5.84 13.15", "Cl 5.90 5.84 13.15", "Cl 7.84 1.94 13.15", "Cl 4.11 1.94 12.78", "Cl 9.63 5.82 12.78"], "others": ["Pd 0.01 0.09 11.67", "Pd 2.72 3.98 11.67", "Pd 8.23 0.09 11.67", "Pd 0.02 3.79 11.67", "Pd 5.52 3.99 11.67", "Pd 2.72 7.68 11.67", "Pd 8.22 3.79 11.67", "Pd 5.52 7.68 11.67", "Pd 4.12 1.95 10.34", "Pd 9.62 5.84 10.34", "Pd 1.37 5.83 10.26", "Pd 1.37 1.94 10.26", "Pd 6.87 1.94 10.26", "Pd 6.88 5.83 10.26", "Pd 9.62 1.94 10.20", "Pd 4.12 5.83 10.20", "Pd 11.00 3.89 8.89", "Pd 11.00 7.77 8.89", "Pd 2.75 0.00 8.89", "Pd 8.25 3.89 8.89", "Pd 5.50 0.00 8.89", "Pd 2.74 3.88 8.89", "Pd 8.25 7.77 8.89", "Pd 5.50 3.88 8.89", "Pd 4.12 1.95 7.56", "Pd 9.63 5.84 7.56"]}, "notes_on_the_results": {"doubts": ["It's magnetic in r²SCAN+rVV10 (27.4 μB over all atoms) but hardly or not at all in RPBE, so that may be r²SCAN's known excess of magnetism.", "In r²SCAN+rVV10 the program warned of: unconfirmed state.", "In RPBE the program warned of: unconfirmed state.", "In rev-vdW-DF2 the program warned of: unconfirmed state.", "Of the starting surface: It's magnetic in r²SCAN+rVV10 (26.7 μB over all atoms) but hardly or not at all in RPBE, so that may be r²SCAN's known excess of magnetism.", "Of the starting surface: In r²SCAN+rVV10 the program warned of: unconfirmed state.", "Of the starting surface: In RPBE the program warned of: unconfirmed state.", "Of the starting surface: In rev-vdW-DF2 the program warned of: unconfirmed state."]}, "run_times": ["r²SCAN+rVV10 relaxation of the starting surface in our DFT code, with other functionals' single points (64 atoms): 3,912 s on 16 vCPUs (AMD EPYC).", "r²SCAN+rVV10 relaxations of a gas in our DFT code, with other functionals' single points, 6 runs (1 to 3 atoms): 29 to 2,171 s each on 8 vCPUs (AMD EPYC).", "relaxations with the treatment undone, on the learned potential PET-MAD-S (1.6): 21 s on 32 vCPUs (AMD EPYC).", "r²SCAN+rVV10 relaxations of the surfaces that products leave behind, in our DFT code, with other functionals' single points, 2 runs (63 to 67 atoms): 1,383 to 5,133 s each on 32 vCPUs (AMD EPYC).", "basin hopping on the learned potentials PET-MAD-XS and PET-MAD-S (1.6), 2 runs (70 atoms): 792 to 1,039 s each on 16 vCPUs (AMD EPYC, Intel Xeon).", "r²SCAN+rVV10 relaxations of a coverage's candidates in our DFT code, with other functionals' single points (70 atoms): 4,223 s on 32 vCPUs (AMD EPYC)."]}